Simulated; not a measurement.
{"formula": "Cu2TiTe3", "space_group": "C2/m", "property": "point defect", "of": {"defect": "interstitial Cu"}, "method": {"name": "HSE06 supercell at one k-point, with the atoms held where r²SCAN left them after a search in PBEsol, and corrected for its size", "program": "VASP 6.6.1, with our DFT code for the band gap and the permittivities, our DFT code for the step to the valence-band top, and pydefect 0.10.1 for the correction", "known_error": "This sort of defect wasn't checked systematically, but donors' levels deeper than 0.1 eV were 0.3 eV from measured ones on average, and anion vacancies' 0.5 eV; those tests had no host whose gap r²SCAN closes. Any check of this hybrid's levels against measurement, here or in the notes, used r²SCAN's step from the supercell's highest filled level to the valence-band top. None was repeated with the hybrid's own step, which is used here. That step is calculated in our DFT code, and is taken to be the same in VASP."}, "notes": ["Charges from +3 to −1 were calculated, in a supercell of 48 atoms whose images lie 10.8 Å apart. There, at one mean-value k-point, away from Γ, VASP relaxed twelve defect structures with PBEsol, and then, with r²SCAN, the best at each charge that the defect held. A relaxation stops, often at its first step in the second functional, once it is predicted to gain under 4 meV more in the first or 8 meV in the second, and that gain is counted. One that runs out of steps may have up to 50 meV left. The size correction (after Kumagai and Oba) uses a static permittivity of 14 to 35 by axis, from our DFT code's perturbation theory with r²SCAN. That functional gives this crystal next to no gap, so the permittivity is a rough one, from a coarse k-mesh that avoids the points of high symmetry.", "Where Cu has a partly filled d or f shell, its levels are less sure, since its structures and spins come from semilocal functionals, and a hybrid too can misplace such a shell.", "Each charge's spin was chosen at a k-point that splits degenerate levels, and in PBEsol unless another came close there, so a higher one may be the true one. Only its likeliest places were calculated, so a lower one may have been missed. Only the nearest neighbours are listed, so longer bonds may be left out.", "The remaining notes are on the crystal's structure and ground state.", "r²SCAN puts Cu's and Ag's filled d levels too high, so such a compound's gap is typically 0.6 to 1.1 eV too narrow, and can close."], "caution": "Some of these results are doubtful; see the notes after them.", "structure": {"cell": {"a": 19.987, "b": 4.003, "c": 7.179, "beta": 97.69}, "sites": [["Cu", "4i", 0.0456, 0, 0.1521], ["Cu", "4i", 0.2852, 0, 0.575], ["Ti", "4i", 0.3537, 0, 0.9393], ["Te", "4i", 0.0859, 0, 0.8317], ["Te", "4i", 0.2481, 0, 0.2117], ["Te", "4i", 0.4158, 0, 0.6369]], "relaxed_in": "r²SCAN", "starting_structure": "a measured one from the Crystallography Open Database"}, "values": {"host_band_gap_eV": 0.4, "stable_charges": [1, 0, -1], "transition_levels": [{"charges": "+1/0", "above_valence_band_eV": 0.03, "below_conduction_band_eV": 0.37}, {"charges": "0/-1", "above_valence_band_eV": 0.23, "below_conduction_band_eV": 0.17}]}, "ground_state": {"method": "r²SCAN", "program": "our DFT code", "energy_above_hull_meV_per_atom": 0, "magnetic_order": "none"}, "notes_on_the_results": {"notes": ["VASP then ran HSE06 on three of the defect's structures and on the perfect cell, with the atoms held. Those are the states that were stable in r²SCAN or might become so, with any other spin that lay lowest in PBEsol but that neither of the two could hold, and the hybrid hasn't tested any other charge. The valence-band top is the perfect cell's highest level, moved by HSE06's own step from its k-point to the true top, and the gap of 0.4 eV is HSE06's by our DFT code. Spin–orbit coupling is left out, and may narrow that gap by up to a few tenths of an eV. The step from the perfect cell's highest filled level to the valence-band top is 0.26 eV, by two HSE06 runs in our DFT code on r²SCAN's structures: the perfect supercell at its one k-point, and the crystal's own cell on a k-mesh. Having only one k-point shifts that level, usually downwards through the exact exchange, and counting the step from it cancels that error.", "As the Fermi level rises through the gap, the defect's charge goes from +1 to 0, then −1. (+1/0) lies 0.03 eV above the valence-band top and 0.37 eV below the conduction-band bottom. (0/−1) lies 0.23 eV above the valence-band top and 0.17 eV below the conduction-band bottom.", "Counting from the valence-band top, the study from r²SCAN's energies, in the same gap, has (+1/0) at 0.20 eV.", "At a charge of +1, it has 2 Cu at 2.67 Å and 6 Te at 2.74 to 3.00 Å. At a charge of 0, with one unpaired electron and 77% of the atoms' spin on one Ti, it has 4 Cu at 2.45 to 2.52 Å, 2 Ti at 2.73 to 3.18 Å and 3 Te at 2.74 to 2.77 Å. At a charge of −1, with two unpaired electrons and 87% of the atoms' spin on two Ti, it has 4 Cu at 2.45 to 2.52 Å, 2 Ti at 2.73 to 3.18 Å and 3 Te at 2.74 to 2.77 Å.", "The charge 0 is stable by only 0.10 eV, which is within this method's error, so it may not be stable at all. The level (+1/0) lies so near the valence-band top that the charge +1 may not be stable.", "The remaining notes are on the crystal's structure and ground state.", "Spin–orbit coupling takes the ground state's density of states at the Fermi level from 0.03 to 0.06 per eV per atom."]}, "run_times": {"this_property": ["Our DFT code, r²SCAN single point (12 atoms, 36 k-points): 7 s on 4 vCPUs (Intel Xeon 6975P-C).", "Our DFT code, HSE06 single point with band energies, 4 runs (12 atoms, 64 k-points): from 3.5 min (bands at 11 k-points) to 7.4 min (bands at 9 k-points) on 16 vCPUs, summing to 22 min.", "Our DFT code, HSE06 single point (12 atoms, 64 k-points): 2.6 min on 16 vCPUs (AMD EPYC).", "Our DFT code, r²SCAN single point with band energies (12 atoms, 80 k-points, bands at 4 k-points): 19 s on 4 vCPUs (AMD EPYC).", "Our DFT code, r²SCAN DFPT permittivity and Born charges with their ground state (12 atoms, 36 k-points): 3.2 min on 16 vCPUs (AMD EPYC).", "Our DFT code, r²SCAN DFPT Γ-point phonons with their ground state (12 atoms, 36 k-points): 15 min on 16 vCPUs (AMD EPYC).", "pydefect, finite-size charge corrections, 14 runs: 2 to 3 s each on 4 vCPUs, summing to 34 s.", "Our DFT code, HSE06 single point of the perfect supercell for the step to the valence-band top (48 atoms, 1 k-point): 15 s on 16 vCPUs (Intel Xeon).", "Our DFT code, HSE06 single point with band edges for the step to the valence-band top (12 atoms, 84 k-points): 23 s on 16 vCPUs (Intel Xeon).", "Its runs, timed or not, include those on the perfect crystal, and the semilocal search for the defect's structures."]}}